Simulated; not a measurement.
{"formula": "CoCl2·4H2O", "space_group": "P2_1/c", "property": "relaxed structure and formation energy", "method": {"name": "r²SCAN+U+rVV10 (U = 2.3 eV on Co)", "program": "dft", "known_error": "On molecular and organic crystals with hydrogen in our tests, none with a Hubbard U, it put 14 formation energies 0.1 eV per atom below their measured enthalpies, and made volumes 5% too small, on average. Its competing phases and elements may have used any of our builds. Put on one zero, their energies agreed within 0.13 meV per atom in nine of ten, but about one magnetic run in fifty ended in another state."}, "notes": ["The hull is built from a list of measured and predicted phases of these elements, in the same method. Most of those were relaxed by a learned potential and then loosely by DFT, which in a few left the potential's cell as it was.", "The energies of the metals with a U, and of O₂, F₂ and Cl₂, each have a shift that is fitted to measured formation enthalpies.", "The formation energy leaves out zero-point energy, which matters with so much hydrogen.", "A label such as O1 counts that element's sites, in the structure's order.", "The formation energy is relative to Co's fitted energy, O₂'s fitted energy, H₂ molecules and Cl₂'s fitted energy.", "Our list of phases has no other structure of this formula, so none was compared.", "In our tests on oxides, the gap in r²SCAN with a U missed measured ones by 0.5 eV on average, and was about as often too wide as too narrow.", "r²SCAN+U+rVV10 can choose the wrong magnetic order, or give one to a crystal that really has none."], "caution": "Some of these results are doubtful; see the notes after them.", "structure": {"cell": {"a": 5.943, "b": 9.098, "c": 11.502, "beta": 110.18}, "sites": [["Co", "4e", 0.2484, 0.1679, 0.238], ["O", "4e", 0.036, 0.6188, 0.1948], ["O", "4e", 0.1696, 0.527, 0.6392], ["O", "4e", 0.4941, 0.0343, 0.3704], ["O", "4e", 0.4869, 0.7261, 0.3352], ["H", "4e", -0.0014, 0.1557, 0.3899], ["H", "4e", 0.0095, 0.5658, 0.5978], ["H", "4e", 0.0516, 0.5126, 0.1856], ["H", "4e", 0.2839, 0.5764, 0.6086], ["H", "4e", 0.3243, 0.6902, 0.289], ["H", "4e", 0.3745, 0.5648, 0.0565], ["H", "4e", 0.4766, 0.1933, 0.0789], ["H", "4e", 0.4958, 0.0714, 0.642], ["Cl", "4e", 0.0325, 0.6925, 0.9306], ["Cl", "4e", 0.3519, 0.1348, 0.8877]], "relaxed_in": "r²SCAN+U+rVV10 (U = 2.3 eV on Co)", "before_relaxation": {"source": "a calculated one from the Materials Project", "space_group": "P2_1/c", "cell": {"a": 6.118, "b": 9.656, "c": 11.655, "beta": 110.81}, "sites": [["Co", "4e", 0.2472, 0.1778, 0.2308], ["O", "4e", 0.0269, 0.6212, 0.2004], ["O", "4e", 0.1809, 0.5071, 0.6298], ["O", "4e", 0.4836, 0.0512, 0.3683], ["O", "4e", 0.4911, 0.7294, 0.3406], ["H", "4e", 0.0094, 0.152, 0.3859], ["H", "4e", 0.0331, 0.5554, 0.5896], ["H", "4e", 0.0345, 0.5193, 0.1947], ["H", "4e", 0.3097, 0.5598, 0.6175], ["H", "4e", 0.3315, 0.6935, 0.2971], ["H", "4e", 0.3849, 0.5892, 0.063], ["H", "4e", 0.4657, 0.2016, 0.0719], ["H", "4e", 0.4733, 0.0416, 0.6499], ["Cl", "4e", 0.0229, 0.6848, 0.9341], ["Cl", "4e", 0.3567, 0.136, 0.8814]]}}, "values": {"formation_energy_eV_per_atom": -1.102, "energy_above_hull_meV_per_atom": 0, "band_gap_eV": 3.79, "gap_is_direct": true, "least_direct_gap_eV": 3.79, "density_g_per_cm3": 2.3, "volume_Å3_per_atom": 9.73, "magnetic_order": "antiferromagnetic", "kind_of_order_is_decided_in_this_method": false, "net_moment_μB_per_formula_unit": 0.0, "dimensions_of_bonding": 0, "is_polar": false, "nearest_neighbours_Å": {"O–H": 0.97, "Co–O": 2.07, "H–Cl": 2.13}, "neighbours": {"Co": "4 O at 2.07 to 2.13 Å and 2 Cl at 2.42 and 2.43 Å [CoO₄Cl₂ octahedron, angles 83 to 97°]", "O1, O2, O3 and O4": "2 H at 0.97 to 0.98 Å (103 to 110° apart) and 1 Co at 2.07 to 2.13 Å", "H1, H3, H4 and H7": "1 O at 0.98 Å, facing 1 Cl at 2.13 to 2.25 Å (O–H···Cl 151 to 172°)", "H2 and H6": "1 O at 0.97 Å, facing 1 Cl at 2.30 to 2.36 Å (O–H···Cl 148 to 160°)", "H5 and H8": "1 O at 0.98 Å, facing 1 O at 1.80 to 1.86 Å (O–H···O 173 to 175°)", "Cl1 and Cl2": "1 H at 2.13 to 2.16 Å (bonded to another atom) and 1 Co at 2.42 to 2.43 Å"}, "lowest_mixture_of_other_formulas": [{"formula": "CoCl2·6H2O", "space_group": "C2/m", "share_of_atoms": 0.7, "formation_energy_eV_per_atom": -1.102, "structure_is_from": "the Materials Project"}, {"formula": "CoCl2·2H2O", "space_group": "C2/m", "share_of_atoms": 0.3, "formation_energy_eV_per_atom": -1.095, "structure_is_from": "the Materials Project"}], "energy_above_that_mixture_meV_per_atom": -2}, "measured": ["Measured on CoCl2(H2O)4 (phase not stated): formation enthalpy -1537 kJ/mol, or -1.062 eV/atom (298.15 K).", "Measured on CoCl2(H2O)4 (phase not stated): formation enthalpy -1537 kJ/mol (298.15 K)."], "notes_on_the_results": {"notes": ["DFT reaches this structure both by itself and after a learned potential has taken the relaxation's first steps. No distortion of lower symmetry was looked for, except any that an order of spins or orbitals brings, so the crystal may be unstable against one.", "The lowest orders that were compared lie within 1 meV per magnetic atom of each other, so in this method the crystal would order only below about 10 K, if at all, unless other pairs of spins couple more strongly.", "The strongest bonds, judged by their lengths, form separate CoO₄H₈Cl₂ groups, and the shortest contact between those is O–H at 1.80 Å. Between atoms other than H it is O–O at 2.79 Å.", "The relaxed crystal is itself among the listed phases, one from the Materials Project, and the Materials Project or the COD lists a sample in its space group.", "The magnetic order is undecided, since the lowest states are too close to rank with confidence.", "Occupations of the d shells' natural orbitals, out of 1 for each spin, with U = 2.3 eV on Co: Co, majority 1.00 × 5 and minority 1.00, 0.99, 0.11, 0.10, 0.03.", "The electrons with a U may settle in several states, and this is the lowest that a search found in this cell.", "The band gap is direct, at the zone-boundary point k = (0.5, 0, −0.5). The conduction bands are as low at Γ, to within 0.01 eV. Here k is in the reciprocal axes of the conventional cell."]}, "run_times": {"relaxation_and_ground_state": ["The learned potential PET-OMat, first guess at the structure, which DFT may not use (60 atoms): 13 s on 4 vCPUs (Intel Xeon).", "r²SCAN+U+rVV10 single point, 23 runs: from 9 s (60 atoms, 16 k-points, light settings) to 68 s (120 atoms, 12 k-points, spin-polarised, light settings) on 16 vCPUs, summing to 8.8 min.", "r²SCAN+U+rVV10 search for the lowest filling of the orbitals, 3 runs (60 atoms, 4 k-points, spin-polarised, light settings): 35 s to 4.1 min each on 16 vCPUs, summing to 6.4 min.", "r²SCAN+U+rVV10 relaxation, 5 runs (60 atoms, spin-polarised): from 18 s (12 k-points, 6 steps) to 2.3 min (72 k-points, 2 steps) on 16 vCPUs, summing to 5.8 min.", "r²SCAN+U+rVV10 single point with band energies, 2 runs (60 atoms, 72 k-points, spin-polarised): 55 s (bands at 26 k-points) and 1.9 min (bands at 68 k-points) on 16 vCPUs (AMD EPYC).", "Together these used 6.4 vCPU-hours."]}}